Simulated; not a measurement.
{"formula": "ReCl3", "space_group": "R-3m", "property": "lattice thermal conductivity", "of": {"temperature_K": 300}, "method": {"name": "the phonons' Boltzmann equation with three-phonon, four-phonon and isotope scattering, and wave-like tunnelling between branches, on forces from r²SCAN+rVV10", "program": "The DFT code, phono3py 4.13 and FourPhonon 1.3, with our own scripts for the force constants", "known_error": "In our test of r²SCAN+rVV10 near 300 K on 14 crystals of layers or chains, and none of molecules, it was typically a factor of 1.4 from the measured value, and mostly too high."}, "notes": ["The conductivity is a mean over directions, for the perfect lattice as it is at 0 K, whether or not that survives to this temperature.", "The force constants were fitted to the forces in 58 randomly displaced supercells, with Born charges found by perturbation theory with r²SCAN.", "Across weak bonds the value is the least sure: in three layered crystals, other random supercells moved it by 11 to 24%, and the ratio of the best direction to the worst by up to 37%.", "The strongest bonds set the cubic forces' share, which says little of a loosely held atom.", "The carriers' medians are weighted by the heat that each mode carries, and that of the free path needn't be the product of the other two. These medians follow whichever modes still carry the heat, so more scattering can raise them.", "Branches are counted from the lowest at each wavevector.", "The phonons' mesh has 225 wavevectors, and a listed mode's share of the heat is that of all its equivalent wavevectors together. The modes nearest Γ also stand for the longer waves that the mesh misses, so their shares, and those of the lowest frequencies, depend on the mesh.", "Tunnelling between branches is in the conductivity, and is left out of the shares of the heat and of the medians.", "An element's sites are numbered in the order in which the structure lists them.", "Wavevectors q are in the reciprocal axes of the conventional cell.", "The values leave out spin–orbit coupling."], "caution": "The crystal's structure or ground state is in some doubt; see the notes after the results.", "structure": {"cell": {"a": 10.215, "c": 20.3}, "sites": [["Re", "18h", 0.0787, 0.9213, 0.2742], ["Cl", "18h", 0.1059, 0.8941, 0.1657], ["Cl", "18h", 0.1059, 0.8941, 0.3887], ["Cl", "18h", 0.1569, 0.8431, 0.7235]], "relaxed_in": "r²SCAN+rVV10", "starting_structure": "a measured one from the Crystallography Open Database"}, "values": {"conductivity_W_per_m_K": 0.9, "conductivity_by_axis_W_per_m_K": {"a": 1.0, "b": 1.0, "c": 0.63}, "isotopically_pure_conductivity_W_per_m_K": 0.91, "conductivity_in_100_nm_grains_W_per_m_K": 0.69, "conductivity_by_axis_within_one_100_nm_grain_W_per_m_K": {"a": 0.8, "b": 0.8, "c": 0.46}, "frequency_below_which_heat_is_carried_in_100_nm_grains_cm-1": {"50%": 23, "90%": 66}, "percent_of_heat_by_the_lowest_three_branches_in_100_nm_grains": 74, "lattice_thermal_diffusivity_mm2_per_s": 0.61, "isochoric_heat_capacity_MJ_per_m3_K": 1.47, "heat_carriers": {"median_free_path_nm": 32, "median_speed_km_per_s": 1.3, "median_lifetime_ps": 18, "percent_of_heat_capacity_that_carries_half_the_heat": 0.75}, "frequency_below_which_heat_is_carried_cm-1": {"50%": 21, "90%": 58}, "percent_of_heat_by_frequency_cm-1": {"0 to 10": 9, "10 to 20": 34, "20 to 30": 35, "30 to 40": 4, "40 to 50": 4, "50 to 60": 4, "60 to 70": 3, "70 to 80": 2, "over 80": 5}, "percent_of_heat_by_branch": {"1": 31, "2": 29, "3": 20, "4": 4, "5": 3, "6": 2, "7 to 72": 10}, "modes_that_carry_the_most_heat": [{"branch": 1, "at": "q = (1/5, 0, 0)", "equivalent_wavevectors": 6, "frequency_cm-1": 11, "speed_km_per_s": 1.4, "lifetime_ps": 61, "percent_of_heat": 5.3}, {"branch": 3, "at": "q = (1/5, 0, 0)", "equivalent_wavevectors": 6, "frequency_cm-1": 21, "speed_km_per_s": 2.5, "lifetime_ps": 17, "percent_of_heat": 4.8}, {"branch": 2, "at": "q = (1/5, 0, 0)", "equivalent_wavevectors": 6, "frequency_cm-1": 12, "speed_km_per_s": 1.7, "lifetime_ps": 36, "percent_of_heat": 4.5}, {"branch": 2, "at": "q = (1/5, 1/5, 1/3)", "equivalent_wavevectors": 12, "frequency_cm-1": 22, "speed_km_per_s": 1.8, "lifetime_ps": 20, "percent_of_heat": 3.9}, {"branch": 1, "at": "q = (1/5, 0, 1/3)", "equivalent_wavevectors": 6, "frequency_cm-1": 12, "speed_km_per_s": 1.8, "lifetime_ps": 33, "percent_of_heat": 3.9}, {"branch": 1, "at": "q = (0, 1/5, 1/3)", "equivalent_wavevectors": 6, "frequency_cm-1": 9, "speed_km_per_s": 1.2, "lifetime_ps": 68, "percent_of_heat": 3.4}, {"branch": 1, "at": "q = (0, 0, 1/3)", "equivalent_wavevectors": 2, "frequency_cm-1": 8, "speed_km_per_s": 1.5, "lifetime_ps": 140, "percent_of_heat": 3.3}, {"branch": 3, "at": "q = (1/5, 0, 1/3)", "equivalent_wavevectors": 6, "frequency_cm-1": 22, "speed_km_per_s": 2.2, "lifetime_ps": 18, "percent_of_heat": 3.3}], "heat_capacity_weighted_anharmonic_linewidth_percent_of_frequency": 1.6, "cubic_forces_at_classical_thermal_displacements_percent_of_harmonic": 14, "four_phonon_percent_of_heat_carrying_phonons_scattering": 10, "tunnelling_percent_of_conductivity": 13}, "ground_state": {"method": "r²SCAN+rVV10", "program": "dft", "energy_above_hull_meV_per_atom": 0, "magnetic_order": "none"}, "notes_on_the_results": {"notes": ["The conductivity would be 11% higher without four-phonon scattering, and 1% lower in the relaxation-time approximation.", "Our own correction for the longest sound waves, which phono3py's mesh samples poorly, gives 14% of the conductivity.", "The grains' walls are taken to scatter every phonon. The conductivity in grains includes 0.12 W/(m K) of tunnelling, which was calculated again with the walls' scattering added to the modes' widths. The values by axis within one grain include tunnelling.", "Tunnelling isn't calculated again for the mean values without four-phonon scattering and with one isotope of each element, but is held at 0.12 W/(m K).", "By the fitted force constants, the lowest optical mode at Γ is 26 cm⁻¹, moving the atoms mostly perpendicular to c, with 64% of its kinetic energy on Cl (27% on Cl3 and 24% on Cl2) and 36% on Re; and the lowest mode of the waves that double the cell, at q = (0, 1/2, 1), is 15 cm⁻¹, with 59% of its kinetic energy on Re and 41% on Cl (19% on Cl1 and 13% on Cl3). Under 40 cm⁻¹ the fit can be off by tens of cm⁻¹, and can hide a weak instability. A mode can be low because its atoms are heavy, so these shares needn't show which atom is held most loosely.", "A separate calculation of its harmonic spectrum, by frozen waves, found no imaginary mode at its own wavevectors.", "The remaining notes are on the crystal's structure and ground state.", "At its size, the gap in r²SCAN+rVV10 is typically 20 to 40% too narrow, by our tests, and can be under half the real one."]}, "run_times": {"this_property": ["Drawing of randomly displaced supercells: 2 s on 4 vCPUs (AMD EPYC).", "r²SCAN+rVV10 single point, 62 runs: from 12 s (72 atoms, 4 k-points) to 50 s (120 atoms, 6 k-points) on 16 vCPUs, summing to 25 min.", "r²SCAN DFPT permittivity and Born charges with their ground state (24 atoms, 50 k-points, further k-points of its own for the field's response): 23 s on 16 vCPUs (AMD EPYC).", "phono3py and FourPhonon, phonon Boltzmann transport with three-phonon scattering and randomly sampled four-phonon processes, after a fit of force constants to given forces (24 atoms, 225 three-phonon q-points): 2.9 min on 16 vCPUs (AMD EPYC).", "Together these used 7.5 vCPU-hours."]}}